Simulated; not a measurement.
{"formula": "LiTlGeF6", "space_group": "P312", "property": "orbital make-up of the electronic states", "method": {"name": "r²SCAN, with Löwdin's projections of the states", "program": "our DFT code", "known_error": "In our tests on 61 crystals, our DFT code and VASP agreed within 0.05 eV on a centre and 1 point on a share nine times in ten, but another choice of orbitals often changes a share by 10 to 60% of itself, and typically moves a centre by 0.1 eV, or by 0.3 for an early metal's d and 0.7 for a metal's p."}, "notes": ["Our DFT code projects the states on free atoms' orbitals, made orthogonal by Löwdin's method, and our own script averages over energy, so counts and shares are approximate.", "A shell's centre is the mean energy of the middle 80% of its filled states, over all its element's atoms, and its marks are the means around their 10% and 90% points. Its count includes its share of the bonds, so a formally empty shell has one too.", "What a shell has below the lowest energy that is counted, as in the 2s bands of N, O and F, is left out, so its count can be short.", "Energies are from the valence-band top, and states are counted down to −12 eV, or −17 for Tl 6s and Ge 4s. A shell may have gaps between its marks, so its centre is a mean and needn't be a level. Weight in a distant band can pull a mark far out, and the centre too.", "The shares of the highest filled and the lowest empty state are means over any states that are degenerate with them. Those within 0.3 eV can differ, since a flatter band nearby can outweigh that state.", "The rest of the states lies in shells that aren't named, such as most elements' outer s, or in no orbital, as between the atoms. Most metals' empty p shells aren't projected on, so their neighbours' counts and shares take in part of that weight.", "These states are calculated without spin–orbit coupling, which would split Tl 6p.", "The remaining notes are on the crystal's structure and ground state.", "Without spin–orbit coupling, the gap in r²SCAN of a halide of Tl or Pb is typically about 10% too narrow.", "With spin–orbit coupling a gap in r²SCAN is usually too narrow, so it needn't be nearer the real one than the gap without."], "values": {"filled_shells": {"Tl 6s": {"electrons_per_atom": 1.9, "centre_eV": -1.23, "lower_mark_eV": -4.2, "upper_mark_eV": -0.2}, "Tl 6p": {"electrons_per_atom": 0.3, "centre_eV": -3.24, "lower_mark_eV": -5.1, "upper_mark_eV": -2.2}, "Ge 4s": {"electrons_per_atom": 0.5, "centre_eV": -7.68, "lower_mark_eV": -8.1, "upper_mark_eV": -7.6}, "Ge 4p": {"electrons_per_atom": 0.7, "centre_eV": -5.0, "lower_mark_eV": -5.2, "upper_mark_eV": -3.9}, "F 2p": {"electrons_per_atom": 5.6, "centre_eV": -2.99, "lower_mark_eV": -5.3, "upper_mark_eV": -1.8}}, "shares_within_0.3_eV_of_the_valence_band_top_percent": {"Tl 6s": 62, "F 2p": 35, "Ge 4p": 1, "the rest": 2}, "shares_within_0.3_eV_of_the_conduction_band_bottom_percent": {"Tl 6p": 74, "F 2p": 8, "Ge 4s": 7, "Ge 4p": 1, "the rest": 10}, "shares_of_the_highest_filled_state_percent": {"Tl 6s": 61, "F 2p": 37, "the rest": 1}, "shares_of_the_lowest_empty_state_percent": {"Tl 6p": 77, "F 2p": 7, "Ge 4s": 6, "Ge 4p": 1, "the rest": 10}}, "structure": {"cell": {"a": 5.125, "c": 6.082}, "sites": [["Li", "1a", 0, 0, 0], ["Tl", "1d", "1/3", "2/3", 0.5], ["Ge", "1e", "2/3", "1/3", 0], ["F", "6l", 0.3654, 0.0576, 0.8302]], "relaxed_in": "r²SCAN", "starting_structure": "a calculated one from the Alexandria database"}, "ground_state": {"method": "r²SCAN", "program": "our DFT code", "energy_above_hull_meV_per_atom": 17, "magnetic_order": "none"}, "run_times": {"this_property": ["Our DFT code, r²SCAN single point with density of states (9 atoms, 144 k-points, 1,521-point k-mesh for the density of states): 19 s on 16 vCPUs (Intel Xeon)."]}}